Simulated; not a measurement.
{"formula": "Sr3Sc(BO3)3", "space_group": "R-3", "property": "refractive index and optical absorption", "method": {"name": "r²SCAN by independent particles, moved to HSE06's gap, without excitons, local fields, phonons or spin–orbit coupling", "program": "dft", "known_error": "In our tests on 54 crystals with direct gaps over 1.2 eV, it missed the refractive index measured below the gap by 3% on average, while Abbe numbers were about a quarter too high, and absorption near the edge was often only half the measured."}, "notes": ["The onsets share the error of HSE06's gap. In our tests on 19 crystals other than halides to which it gave over 6 eV, HSE06 missed the measured gap, mostly an edge of absorption, by 0.65 eV on average, and was usually too narrow.", "Coordinates of k are in the reciprocal axes of the conventional cell.", "The remaining notes are on the crystal's structure and ground state.", "The gap in r²SCAN is typically 20 to 30% too narrow, by our tests."], "values": {"refractive_index_at_long_wavelengths": 1.73, "electronic_permittivity": 2.99, "refractive_index_at_589_nm": 1.75, "refractive_index_at_589_nm_by_polarisation": {"across c": 1.74, "along c": 1.76}, "birefringence_at_long_wavelengths": 0.015, "birefringence_at_589_nm": 0.016, "abbe_number": 61, "onset_of_direct_absorption_at_1_per_μm_eV": 6.73, "onset_above_band_gap_eV": 0.06, "onset_of_direct_absorption_at_10_per_μm_eV": 6.81, "direct_absorption_at_589_nm_per_μm": 0, "efficiency_of_an_ideal_solar_cell_0.5_μm_thick_by_direct_absorption_percent": 0.0}, "structure": {"cell": {"a": 12.121, "c": 9.193}, "sites": [["Sr", "18f", 0.0404, 0.4709, 0.3088], ["Sc", "3a", 0, 0, 0], ["Sc", "3b", 0, 0, 0.5], ["B", "18f", 0.0569, 0.1931, 0.2334], ["O", "18f", 0.0057, 0.2644, 0.1859], ["O", "18f", 0.0339, 0.8789, 0.1394], ["O", "18f", 0.0528, 0.1645, 0.3799]], "relaxed_in": "r²SCAN", "starting_structure": "a measured one from the Crystallography Open Database"}, "ground_state": {"method": "r²SCAN", "program": "dft", "energy_above_hull_meV_per_atom": 0, "magnetic_order": "none"}, "notes_on_the_results": {"notes": ["Every transition is moved up by 1.39 eV, which makes the least direct gap 6.73 eV, as in HSE06. The band gap in HSE06 is 6.67 eV, and without phonons nothing is absorbed between the two.", "The transition across r²SCAN's least direct gap, at the zone-boundary point k = (0.5, 0.5, 0), is weak: its Kane energy 2|p|²/m is 0.03 eV, as a mean over polarisations (0.04 across c and 0.01 along c). The first transition at that point whose mean Kane energy is 1 eV or more lies 1.57 eV higher. But absorption is strong just above that gap, so the transition across the least direct gap doesn't describe the edge.", "Up to 14 eV, the mean ε₂, smoothed, has peaks of 1.0 at 7.0 eV, 2.3 at 8.0 eV and 4.1 at 10.4 eV."]}, "run_times": {"this_property": ["HSE06 single point with band energies (32 atoms, 3×3×3 k-mesh, bands at 4 k-points): 3.3 min on 16 vCPUs (Intel Xeon).", "r²SCAN single point with independent-particle optics (32 atoms, 54 k-points, 128 empty bands): 27 min on 4 vCPUs (Intel Xeon).", "r²SCAN single point with independent-particle optics (32 atoms, 54 k-points, 1 k-point for the optics, 97 empty bands): 10 s on 16 vCPUs (AMD EPYC).", "Together these used 2.7 vCPU-hours."]}}